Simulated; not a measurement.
{"material": "amorphous Zn₅₅Sn₄₅ oxide", "family": "amorphous oxide semiconductors", "design": {"base": "Zn", "second": "Sn", "second_percent": 45, "third": null, "third_percent": 0, "fourth": null, "fourth_percent": 0}, "nominal_atomic_percent": {"O": 59.18, "Sn": 18.37, "Zn": 22.45}, "method": "One cell of this glass, which learned potentials quenched from the melt and DFT then relaxed. One cell's values scatter about the glass's. Springs kept the hot anions from pairing. So fast a quench leaves more disorder than a real glass has, and the composition may really crystallise or unmix. VASP then calculated the cells in r²SCAN+rVV10 at one k-point, without spin. A cell counts as relaxed if no force is over 0.15 eV/Å. A learned potential proposes how the ions follow a strain or a field, and directions in which it slides are pinned. That can leave one cell's modulus a fifth too high. The moduli are Voigt's averages, an upper bound. Neighbours are counted within 1.32 times the cation's usual distance to its three nearest anions, and their means are over the cations. The mean bond length averages each kind of bond's median. The formation energy is from the elements' crystals and molecules, whose runs had their own cutoff and k-meshes, with no correction. The electrons' responses are plain r²SCAN's. ε∞ is from our DFT code, by perturbation theory on a 3×3×3 mesh, with the cells as VASP had relaxed them. The ions' part of κ is VASP's, with Born charges from a finite field at one k-point. The spectrum is VASP's, of independent electrons on a 3×3×3 mesh, with the empty bands raised by HSE06's shift. Tauc's line is fitted where α is 30,000 to 200,000 per cm, and no gap is given where it ends well below the cells' lowest transitions. The index is at 633 nm, from our DFT code's ε∞, with that spectrum's dispersion.", "check_against_measurements": {"summary": "Against measurements on dense films and bulk glasses of oxides and oxynitrides, this method's mean error, and its root-mean-square error in a change, were: density 1% low and 5% (45 cases); Young's modulus 18% low and 21% (29 cases); index 1% high and 3% (34 cases); dielectric constant κ 3% low and 37% (76 cases); Tauc gap 13% low and 23% (31 cases, and 1 with no value). Over amorphous materials of all sorts, they were 1% high and 2% for 50 bond lengths, and 1% high and 13% for 53 coordination numbers. No formation energy or thermal conductivity was compared. Those cases had ε∞ from VASP's finite field at one k-point, so the index and κ with our DFT code's ε∞ haven't been compared with measurements.", "properties": {"density": {"bar": "met", "least_change_taken_as_resolved": "12%"}, "Young's modulus": {"bar": "missed, with an error in a change of 21% (23% among films), against a bar of 11% and 64% for predicting no change", "least_change_taken_as_resolved": "26%"}, "refractive index": {"bar": "missed, with an error in a change of 4.1% among films, against a bar of 3.5% and 19% for predicting no change", "least_change_taken_as_resolved": "7%"}, "dielectric constant κ": {"bar": "missed, with an error in a change of 37% (45% among films), against a bar of 15% and 90% for predicting no change", "least_change_taken_as_resolved": "57%"}, "mean bond length": {"bar": "missed, with an error in a change of 2.7% among films, against a bar of 2% and 22% for predicting no change", "least_change_taken_as_resolved": "4%"}, "mean coordination number": {"bar": "missed, with an error in a change of 13% (15% among films), against a bar of 10% and 69% for predicting no change", "least_change_taken_as_resolved": "17%"}}}, "atoms_in_the_cell": {"O": 58, "Sn": 18, "Zn": 22}, "density_g_per_cm3": 6.133, "youngs_modulus_gpa": 106.901, "mean_coordination": 5.175, "mean_bond_length_angstrom": 2.047, "formation_energy_ev_per_atom": -1.676, "static_dielectric_constant": 13.762, "refractive_index": 2.107, "bulk_modulus_gpa": 108.0, "shear_modulus_gpa": 40.037, "electronic_dielectric_constant": 4.211, "hse06_gap_between_levels_at_gamma_ev": 2.24, "failures": [], "structure_from_the_learned_potential": {"cubic_cell_side_angstrom": 10.721, "positions_angstrom": {"O": [[6.008, 6.808, 2.053], [4.009, 7.651, 7.644], [1.675, 5.5, 7.91], [7.09, 2.923, 5.763], [9.213, 7.078, 4.218], [6.613, 3.778, 2.713], [2.709, 8.996, 2.127], [0.302, 0.409, 10.365], [6.758, 5.145, 7.362], [0.697, 6.096, 2.126], [1.621, 3.317, 3.362], [10.497, 8.704, 1.683], [5.931, 10.677, 9.14], [8.742, 5.526, 1.644], [4.21, 2.543, 6.678], [1.458, 0.542, 1.96], [9.843, 3.506, 7.564], [1.664, 3.191, 6.164], [4.049, 1.321, 3.389], [8.276, 10.432, 10.598], [8.704, 0.79, 8.159], [9.464, 4.178, 4.635], [10.289, 5.68, 9.968], [6.667, 7.972, 6.08], [8.197, 7.843, 0.31], [1.416, 2.771, 8.869], [9.146, 2.747, 2.242], [0.725, 8.796, 4.281], [2.719, 9.692, 9.996], [8.366, 8.838, 8.252], [6.359, 7.173, 9.139], [5.523, 9.384, 0.933], [5.032, 9.267, 4.001], [10.086, 1.345, 4.195], [9.44, 9.551, 5.66], [0.858, 3.166, 0.787], [6.337, 2.469, 8.48], [7.723, 9.055, 3.235], [2.069, 0.618, 4.966], [3.271, 7.82, 5.083], [3.978, 5.155, 6.689], [0.97, 6.112, 5.271], [4.014, 4.481, 9.215], [9.498, 6.549, 7.124], [7.205, 1.201, 3.419], [0.519, 10.72, 7.592], [3.787, 1.672, 10.196], [6.37, 2.077, 0.636], [6.033, 5.82, 4.51], [3.94, 4.086, 1.449], [1.152, 8.085, 7.232], [3.822, 10.304, 7.114], [8.712, 2.958, 10.152], [4.328, 3.857, 4.317], [3.495, 6.503, 2.686], [0.152, 8.405, 9.882], [6.424, 4.68, 10.702], [6.254, 10.608, 6.162]], "Sn": [[8.399, 2.573, 4.184], [2.895, 2.428, 4.683], [5.031, 5.143, 2.842], [7.884, 3.786, 1.085], [9.983, 6.946, 0.739], [2.754, 3.785, 7.774], [7.619, 6.997, 7.555], [7.503, 1.354, 9.75], [10.44, 7.736, 5.722], [4.755, 8.791, 6.05], [2.542, 6.688, 6.521], [0.312, 2.086, 2.48], [4.897, 3.317, 10.553], [9.884, 10.058, 9.097], [1.264, 9.635, 0.674], [5.219, 1.003, 7.493], [5.624, 4.339, 5.81], [4.574, 8.226, 2.312]], "Zn": [[9.651, 9.015, 3.427], [9.907, 5.467, 3.318], [10.533, 3.772, 9.731], [0.331, 10.695, 5.382], [6.846, 6.515, 0.315], [2.765, 10.535, 3.367], [5.625, 2.004, 2.66], [6.909, 9.012, 9.661], [7.95, 3.488, 7.537], [8.032, 10.158, 6.772], [7.599, 9.415, 1.403], [7.28, 7.268, 4.136], [0.297, 6.778, 8.585], [4.402, 10.518, 10.483], [0.053, 4.447, 6.057], [1.835, 1.75, 10.479], [0.166, 1.891, 7.57], [4.86, 6.083, 8.475], [2.196, 9.661, 8.069], [1.969, 4.558, 1.783], [1.792, 7.365, 3.385], [6.61, 10.356, 4.176]]}}, "structure_relaxed_by_dft": {"cubic_cell_side_angstrom": 10.683, "positions_angstrom": {"O": [[5.995, 6.772, 2.057], [3.976, 7.641, 7.626], [1.645, 5.474, 7.878], [7.066, 2.892, 5.763], [9.187, 7.05, 4.188], [6.622, 3.761, 2.718], [2.69, 8.935, 2.106], [0.294, 0.416, 10.338], [6.734, 5.12, 7.346], [0.708, 6.093, 2.087], [1.623, 3.325, 3.352], [10.422, 8.701, 1.693], [5.923, 10.622, 9.111], [8.705, 5.528, 1.658], [4.195, 2.54, 6.659], [1.479, 0.548, 1.955], [9.817, 3.491, 7.552], [1.635, 3.158, 6.148], [4.046, 1.322, 3.355], [8.274, 10.413, 10.579], [8.644, 0.8, 8.117], [9.416, 4.169, 4.628], [10.189, 5.656, 9.924], [6.62, 7.945, 6.056], [8.162, 7.834, 0.305], [1.429, 2.75, 8.837], [9.124, 2.732, 2.231], [0.74, 8.781, 4.281], [2.698, 9.653, 9.974], [8.351, 8.804, 8.217], [6.331, 7.149, 9.105], [5.507, 9.333, 0.925], [4.95, 9.271, 3.972], [10.064, 1.331, 4.18], [9.383, 9.517, 5.622], [0.877, 3.167, 0.777], [6.258, 2.488, 8.512], [7.658, 9.02, 3.242], [2.094, 0.603, 4.956], [3.275, 7.766, 5.048], [3.953, 5.14, 6.657], [0.976, 6.088, 5.225], [3.978, 4.489, 9.194], [9.46, 6.506, 7.082], [7.195, 1.184, 3.389], [0.506, 10.674, 7.554], [3.796, 1.648, 10.081], [6.354, 2.057, 0.648], [6.012, 5.789, 4.504], [3.962, 4.036, 1.421], [1.132, 8.056, 7.203], [3.773, 10.279, 7.104], [8.69, 2.949, 10.112], [4.308, 3.842, 4.307], [3.477, 6.442, 2.657], [0.153, 8.368, 9.86], [6.419, 4.663, 10.651], [6.189, 10.58, 6.155]], "Sn": [[8.371, 2.554, 4.172], [2.887, 2.415, 4.663], [5.023, 5.099, 2.83], [7.878, 3.787, 1.082], [9.942, 6.934, 0.74], [2.745, 3.773, 7.745], [7.588, 6.973, 7.52], [7.48, 1.351, 9.726], [10.395, 7.709, 5.692], [4.722, 8.781, 6.031], [2.527, 6.665, 6.498], [0.328, 2.089, 2.463], [4.91, 3.291, 10.462], [9.846, 10.032, 9.057], [1.247, 9.603, 0.692], [5.162, 1.001, 7.513], [5.605, 4.311, 5.802], [4.554, 8.178, 2.302]], "Zn": [[9.596, 9.028, 3.438], [9.906, 5.441, 3.308], [10.503, 3.755, 9.667], [0.351, 10.642, 5.369], [6.825, 6.494, 0.313], [2.806, 10.472, 3.364], [5.614, 1.986, 2.608], [6.893, 8.97, 9.649], [7.93, 3.477, 7.529], [7.984, 10.139, 6.732], [7.589, 9.406, 1.416], [7.256, 7.222, 4.098], [0.275, 6.749, 8.558], [4.386, 10.458, 10.453], [0.035, 4.454, 6.052], [1.85, 1.737, 10.446], [0.227, 1.897, 7.489], [4.835, 6.07, 8.454], [2.178, 9.618, 8.057], [1.999, 4.559, 1.761], [1.79, 7.332, 3.388], [6.55, 10.334, 4.169]]}}, "run_times": ["r²SCAN response to a field in our DFT code, 4 runs (98 atoms): 26 to 29 s each on one H100."]}